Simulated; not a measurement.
{"film": "amorphous InGaZnO₄ of low density (5.24 g/cm³)", "defect": "an oxygen vacancy", "method": "Plane-wave PAW DFT in VASP 6.6.1, with the potentials In_d, Ga_d_GW, Zn, O and H, at 450 eV, in a periodic amorphous cell of about 72 metal atoms, made self-consistent at the one k-point (¼, ¼, ¼). Each run begins with a rough one in PBEsol, which in a charged cell gives a BRMIX warning, as it starts from neutral atoms. Every run is a single point at a structure that r²SCAN relaxed in our DFT code, in a cell that a learned potential had quenched. A defect's structure is a minimum from a search about one site. It needn't be the lowest there, nor its charge the stable one. The cell has one defect for about 100 O, and a uniform background cancels any charge. Its O are matched to the perfect film's by the least movement, which also names any vacant site, and a distance from the defect is from the nearest of that site and its H. The O K edge is the absorption of X-rays by one O's 1s electron, in the dipole approximation, as the mean of three polarisations. The cell is made self-consistent, without spin, with a whole 1s electron or half of one taken from that O and from the cell, in the meta-GGA r²SCAN or LAK. With that density held, the empty levels are found at four special k-points. A line's energy is its level, plus the cost in total energy of the whole hole in the same functional, plus one constant for each method, which puts crystalline ZnO's highest peak at 537.6 eV, the median of seven published spectra, which span 1.1 eV. Lines are Gaussians, 1 eV wide at half height, and there are no vibrations or excitations of a second electron. Everything is for 528 to 548 eV. The edge is where the cross-section first reaches 0.25 Mb, the mean energy is weighted by it, and a peak is a maximum that stands out by 3% of the highest. An initial-state shift is the depth of r²SCAN's 1s level with no hole, less the mean in the perfect cell. For that, the levels of the half of the atoms that lie furthest from the defect are aligned with the perfect cell's. The O is the hydroxyl's, or at a vacancy the one within 4 Å whose level the vacancy changes most, up or down. It's compared with the O at the same site of the perfect film. A film's spectrum would be the mean over all its O. In, Ga and Zn count as bonded to O within 2.65, 2.35 and 2.5 Å, and to H within 2.45, 2.2 and 2.25, and H to O within 1.3.", "film's_making": "The film is modelled by 8 cubic, periodic and stoichiometric cells of 168 atoms, with no surface and no hydrogen of their own. A learned potential cooled each from a melt, at 10 K/ps from 1,900 to 700 K, in a swollen box that it then released, which left it less dense, with wider voids. r²SCAN relaxed the cells to zero pressure, though a cube keeps a shear stress of about 1 GPa, and aged them: it put a vacancy (neutral, and +2) or a proton at each O, or a hydride beside each metal atom, relaxed, undid that and relaxed again, and kept any form that was over 0.04 eV lower with no O–O or metal–metal bond. A wider search can still find lower ones. A sputtered or ALD film isn't made so, and its structure may differ.", "known_errors": "At three sites in r²SCAN with a whole hole, a 3×3×3 mesh in place of the four k-points changed the cross-section by 1% on average, and moved the edge and peaks by at most 0.1 eV, though a faint peak can come or go. No larger cell was tried, and no second code has repeated a spectrum.", "lab_check": "Six measured peaks of crystalline β-Ga₂O₃, In₂O₃ and Mg(OH)₂ were compared with our nearest ones. On the scale that we had fixed beforehand, from the highest peaks of ZnO and MgO, r²SCAN's with a whole hole were 1.0 eV off on average, or 30% of the peaks' spacing, which misses our bar of 15%. That matched different peaks of MgO, so after seeing the spectra we set the scale here on ZnO alone. On it the miss is 0.5 eV (15%) with a whole hole in either functional, which is no fresh test. Half a hole does as well on the oxides, but gives no separate first peak in the hydroxide. The heights weren't checked, and we found no measured spectrum of a film like these or of a defect.", "series": "O K edges: oxygen vacancies in amorphous InGaZnO₄ of low density (5.24 g/cm³)", "cell": {"name": "cell 3, site 140", "atoms_with_no_defect": "In24 Ga24 Zn24 O96", "side_Å": 13.47, "film's_density_g/cm³": 5.24}, "charge": "0", "metals_about_the_vacant_site_in_the_perfect_film": "Ga2Zn", "atoms_within_4_Å_of_the_defect_or_described_below,_by_their_numbers_in_this_cell,_xyz_in_Å": "the vacant site: 0.00 0.00 0.00; Ga 34: -0.84 1.15 0.94; Ga 46: 0.61 -1.43 0.90; Zn 70: 1.12 1.47 -0.41; O 133: -1.12 -0.69 1.54; O 158: 1.91 -0.11 1.16; O 159: 1.11 -2.11 -0.73; O 105: 1.81 0.69 -2.04; Zn 49: 1.18 -1.05 -2.39; O 117: 0.22 1.72 2.60; O 140: -2.46 1.90 1.43; O 144: 0.85 -2.57 2.34; Zn 51: 1.82 0.58 3.06; O 93: 1.77 3.16 0.24; Ga 40: -2.22 -0.74 3.09", "O": "atom 133", "is": "the most changed O within 4 Å", "neighbours_(and_how_many_O_each_metal_has)": "Ga at 1.90 Å (4 O), Ga at 1.96 Å (3 O), Ga at 1.99 Å (4 O)", "from_the_defect_Å": 2.03, "in_the_perfect_film": "Ga at 1.82 Å (4 O), Ga at 1.85 Å (4 O), In at 2.29 Å (5 O)", "moved_from_there_Å": 0.86, "initial-state_shift_in_r²SCAN_eV": 0.62, "of_which_the_change_from_the_perfect_film_eV": 0.64, "absorption_in_the_perfect_film": {"cross-section_in_Mb_at_every_0.5_eV_from_528_eV": {"r²SCAN, whole hole": "0.00 0.00 0.00 0.00 0.00 0.00 0.02 0.06 0.17 0.40 0.71 0.87 0.88 0.87 0.81 0.75 0.77 0.91 1.01 0.96 0.80 0.72 0.71 0.69 0.63 0.53 0.48 0.48 0.47 0.43 0.37 0.35 0.36 0.34 0.31 0.29 0.29 0.33 0.36 0.38 0.36", "r²SCAN, half a hole": "0.00 0.00 0.00 0.00 0.00 0.01 0.03 0.08 0.17 0.33 0.53 0.68 0.77 0.85 0.86 0.76 0.75 0.89 1.10 1.18 1.08 1.02 0.96 0.85 0.77 0.72 0.70 0.67 0.63 0.55 0.49 0.48 0.45 0.41 0.36 0.35 0.38 0.41 0.43 0.41 0.38", "LAK, whole hole": "0.00 0.00 0.00 0.00 0.00 0.00 0.02 0.07 0.20 0.44 0.71 0.86 0.89 0.85 0.79 0.72 0.75 0.90 0.99 0.90 0.72 0.67 0.69 0.65 0.58 0.50 0.48 0.48 0.46 0.41 0.35 0.35 0.35 0.33 0.31 0.28 0.30 0.34 0.37 0.38 0.34"}, "peaks_in_eV_(and_Mb)": {"r²SCAN, whole hole": "534.1 (0.88), 537.0 (1.01)", "r²SCAN, half a hole": "534.7 (0.88), 537.4 (1.18), 547.0 (0.43)", "LAK, whole hole": "533.9 (0.89), 537.0 (0.99), 547.3 (0.38)"}, "edge_eV": {"r²SCAN, whole hole": 532.21, "r²SCAN, half a hole": 532.26, "LAK, whole hole": 532.14}, "mean_energy_eV": {"r²SCAN, whole hole": 538.62, "r²SCAN, half a hole": 539.08, "LAK, whole hole": 538.59}}, "absorption_with_the_defect": {"cross-section_in_Mb_at_every_0.5_eV_from_528_eV": {"r²SCAN, whole hole": "0.00 0.00 0.00 0.00 0.00 0.00 0.03 0.13 0.24 0.45 0.78 0.97 1.05 1.08 1.01 0.92 0.87 0.88 0.88 0.79 0.65 0.59 0.57 0.53 0.48 0.44 0.39 0.39 0.38 0.34 0.32 0.35 0.35 0.34 0.36 0.37 0.35 0.38 0.42 0.44 0.42", "r²SCAN, half a hole": "0.00 0.00 0.00 0.00 0.00 0.02 0.07 0.12 0.20 0.33 0.49 0.71 1.03 1.24 1.19 1.08 1.04 1.08 1.10 0.98 0.87 0.84 0.81 0.74 0.66 0.56 0.53 0.51 0.45 0.40 0.43 0.44 0.42 0.42 0.41 0.39 0.41 0.45 0.48 0.47 0.42", "LAK, whole hole": "0.00 0.00 0.00 0.00 0.00 0.01 0.06 0.16 0.27 0.52 0.82 0.96 1.04 1.05 0.93 0.81 0.79 0.85 0.85 0.77 0.65 0.60 0.55 0.48 0.45 0.42 0.37 0.38 0.38 0.34 0.33 0.35 0.35 0.34 0.35 0.35 0.35 0.39 0.42 0.42 0.39"}, "peaks_in_eV_(and_Mb)": {"r²SCAN, whole hole": "534.4 (1.08)", "r²SCAN, half a hole": "534.6 (1.24), 536.8 (1.10), 543.3 (0.44), 547.0 (0.48)", "LAK, whole hole": "534.3 (1.06), 536.8 (0.86), 547.2 (0.43)"}, "edge_eV": {"r²SCAN, whole hole": 532.04, "r²SCAN, half a hole": 532.2, "LAK, whole hole": 531.92}, "mean_energy_eV": {"r²SCAN, whole hole": 538.42, "r²SCAN, half a hole": 538.73, "LAK, whole hole": 538.38}}, "change_from_the_perfect_film_eV": {"edge": {"r²SCAN, whole hole": -0.16, "r²SCAN, half a hole": -0.06, "LAK, whole hole": -0.22}, "mean energy": {"r²SCAN, whole hole": -0.19, "r²SCAN, half a hole": -0.35, "LAK, whole hole": -0.21}}, "run_times": ["r²SCAN ground state, with core levels and field gradients, in VASP, 2 runs (167 to 168 atoms): 739 to 925 s each on 16 vCPUs (AMD EPYC, Intel Xeon).", "r²SCAN single point with a core hole, and its absorption at that density, in VASP, 2 runs (167 to 168 atoms): 2,394 to 3,393 s each on 16 vCPUs (AMD EPYC, Intel Xeon).", "r²SCAN single point with half a core hole, and its absorption at that density, in VASP, 2 runs (167 to 168 atoms): 3,069 to 3,159 s each on 16 vCPUs (AMD EPYC, Intel Xeon).", "LAK single point with a core hole, and its absorption at that density, in VASP, 2 runs (167 to 168 atoms): 2,159 to 3,037 s each on 16 vCPUs (AMD EPYC, Intel Xeon).", "LAK ground state, with core levels and field gradients, in VASP, 2 runs (167 to 168 atoms): 786 to 799 s each on 16 vCPUs (AMD EPYC)."]}